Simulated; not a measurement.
{"formula": "Na2PaBr6", "space_group": "P-31c", "property": "electric field gradients and quadrupole couplings", "method": {"name": "r²SCAN+rVV10", "program": "dft", "known_error": "In our tests on 74 crystals, none a known magnet or with a U, 83 quadrupole couplings lay typically 10% from the measured ones, but small ones can be far off, and in four salts with nearly degenerate d orbitals Fe's Mössbauer splittings were mostly 1.6 to 3 times too large."}, "notes": ["The gradients are for atoms at rest. Vzz is the tensor's principal value of largest size. A coupling is the size of eQVzz/h, for the isotope's tabulated quadrupole moment Q (Stone, IAEA, INDC(NDS)-0833, 2021). A site's number counts its element's sites in the structure's order.", "Spin–orbit coupling is left out, which can move the gradients at and beside Pa. In our tests it moved some heavy elements' by next to nothing, and Bi's in Bi₂Se₃ by over half.", "The gradients are those of the magnetic state, whose order, uneven filling of the orbitals or slight distortion can give a site a gradient or an asymmetry that the structure's symmetry forbids. Where it makes a site's atoms differ, the largest is given. An NQR line leaves out the hyperfine field of that order, which would split it.", "The remaining notes are on the crystal's structure and ground state.", "Few compounds of Pa have been made, so a missing competing phase is likelier than usual.", "A partly filled 5f shell has several states in r²SCAN, and a calculation can end in one that is up to 0.1 eV per atom above the lowest, with another gap and another ranking of the magnetic orders.", "r²SCAN puts the filled 5f levels of protactinium too high and the empty ones too low, so the real gap may be much wider than r²SCAN's, as it was by 1.5 to 2 eV in our tests of three dioxides.", "With spin–orbit coupling a gap in r²SCAN+rVV10 is usually too narrow, so it needn't be nearer the real one than the gap without.", "r²SCAN+rVV10 can choose the wrong magnetic order, or give one to a crystal that really has none."], "caution": "The crystal's structure or ground state is in some doubt; see the notes after the results.", "structure": {"cell": {"a": 7.276, "c": 12.608}, "sites": [["Na", "2a", 0, 0, 0.25], ["Na", "2c", "1/3", "2/3", 0.25], ["Pa", "2d", "2/3", "1/3", 0.25], ["Br", "12i", 0.0153, 0.3477, 0.6238]], "relaxed_in": "r²SCAN+rVV10", "starting_structure": "a guess, made by putting other elements into another crystal's structure, and relaxing or resizing it with learned potentials"}, "values": {"sites": {"Na1": {"Vzz_1e21_V_per_m2": 0.119, "asymmetry": 0.0, "isotope": "23Na", "quadrupole_coupling_size_MHz": 0.299, "highest_NQR_line_MHz": 0.15}, "Na2": {"Vzz_1e21_V_per_m2": 0.12, "asymmetry": 0.0, "isotope": "23Na", "quadrupole_coupling_size_MHz": 0.302, "highest_NQR_line_MHz": 0.151}, "Pa": {"Vzz_1e21_V_per_m2": null}, "Br": {"Vzz_1e21_V_per_m2": 5.32, "asymmetry": 0.2, "Vzz_axis": "towards a neighbouring Pa", "isotope": "79Br", "quadrupole_coupling_size_MHz": 39.7, "highest_NQR_line_MHz": 20.0}}}, "ground_state": {"method": "r²SCAN+rVV10", "program": "dft", "energy_above_hull_meV_per_atom": 0, "magnetic_order": "ferromagnetic", "kind_of_order_is_decided_in_this_method": false}, "notes_on_the_results": {"notes": ["In 10²¹ V/m², Vzz comes out as +5.14 (asymmetry 0.00) at Pa. That isn't given as a value, since the f shell may be partly filled, and this calculation can't be relied on for which of its orbitals are filled.", "By Löwdin's projections, Br's p orbital along the axis of Vzz holds 1.73 electrons, and the two across it 1.84 each on average. These counts move charge from anions to cations, so they compare only between sites with like neighbours, and to about 0.03 electron. In our tests an imbalance of under 0.2 electron followed the gradient poorly.", "The remaining notes are on the crystal's structure and ground state.", "The ground state's moments on protactinium are the spins alone, without the orbital moments that spin–orbit coupling brings. The real moments on protactinium, and their order, may be quite different, or they may vanish.", "The magnetic order is undecided, since the lowest states are too close to rank with confidence. The spins lie 7.3 Å or more apart and hardly couple, so they would be paramagnetic at all but the lowest temperatures."]}, "run_times": {"this_property": ["r²SCAN+rVV10 single point with electric field gradients (18 atoms, 75 k-points, spin-polarised): 18 s on 16 vCPUs (AMD EPYC).", "r²SCAN+rVV10 single point (18 atoms, 75 k-points, spin-polarised): 39 s on 16 vCPUs (Intel Xeon).", "Together these used 15 vCPU-minutes."]}}